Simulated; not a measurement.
{"material": "amorphous In₄₅Zn₃₆Sn₁₉ oxide", "nominal_atomic_percent": {"In": 18.63, "O": 58.59, "Sn": 7.87, "Zn": 14.91}, "how_its_cells_were_made": "The learned potential PET-MAD-S 1.6 cooled 6 melts of about 101 atoms (starting temperature 2900 to 3700 K) at 64 to 81 K/ps, with its pressure corrected to DFT's, to 45% of their starting temperature, and then to 300 K in a few ps. VASP, in r²SCAN+rVV10 without spin, then relaxed each glass's atoms and volume at 0 K. Springs kept the hot anions from pairing. So fast a quench leaves more disorder than a real glass has, and the composition may really crystallise or unmix.", "cell": "Number 5 of 6. One cell's values scatter about the glass's.", "atoms_in_the_cell": {"In": 20, "O": 61, "Sn": 8, "Zn": 15}, "structure": {"method": "A learned potential's quench, last relaxed in r²SCAN+rVV10 by our DFT code.", "cubic_cell_side_angstrom": 10.91, "positions_angstrom": {"In": [[10.62, 6.61, 6.2], [7.62, 8.43, 5.91], [10.17, 3.26, 4.35], [1.56, 2.77, 2.31], [2.04, 6.04, 4.07], [1.2, 10.52, 1.0], [6.96, 4.86, 10.07], [6.6, 9.62, 3.3], [8.92, 3.9, 7.16], [4.6, 4.55, 2.55], [2.48, 6.28, 7.89], [7.74, 5.25, 3.94], [9.96, 7.71, 2.66], [6.84, 1.15, 9.29], [10.04, 6.19, 9.89], [9.75, 10.77, 3.75], [8.68, 10.66, 0.81], [9.82, 2.43, 10.27], [3.05, 9.27, 5.89], [5.79, 5.37, 6.93]], "O": [[4.64, 8.2, 10.54], [8.85, 3.57, 2.75], [7.94, 1.72, 0.23], [8.98, 4.39, 10.56], [7.69, 10.55, 6.61], [10.7, 6.42, 1.0], [10.33, 9.66, 2.03], [4.11, 9.3, 7.82], [0.84, 4.38, 3.45], [6.32, 3.83, 3.57], [5.72, 2.97, 9.75], [0.25, 7.19, 4.26], [0.51, 2.69, 8.98], [0.29, 1.54, 3.53], [8.4, 6.36, 2.35], [2.04, 9.92, 9.82], [5.68, 9.13, 5.24], [10.54, 8.27, 9.54], [2.81, 4.25, 8.41], [2.82, 10.86, 4.49], [8.12, 7.05, 10.07], [3.49, 3.82, 0.59], [5.23, 5.83, 9.14], [4.29, 6.88, 6.99], [5.44, 1.93, 1.85], [7.27, 9.09, 1.32], [2.35, 6.44, 10.02], [10.57, 2.69, 6.4], [1.43, 8.01, 7.13], [5.6, 0.92, 4.53], [2.14, 8.79, 1.54], [9.31, 7.97, 7.06], [3.4, 2.81, 3.43], [0.65, 3.74, 0.68], [9.32, 5.04, 5.36], [8.55, 8.9, 4.06], [8.01, 0.47, 2.79], [3.13, 1.87, 9.49], [5.86, 5.41, 0.91], [4.97, 0.21, 10.32], [9.93, 10.49, 8.29], [10.57, 5.25, 8.03], [5.16, 0.95, 7.77], [1.51, 5.34, 6.19], [4.0, 5.28, 4.51], [7.45, 4.9, 8.04], [8.58, 2.06, 8.37], [5.23, 3.47, 6.43], [6.86, 8.25, 7.91], [6.76, 6.45, 5.4], [2.02, 10.74, 7.26], [8.28, 2.35, 5.59], [4.75, 10.11, 2.32], [10.54, 0.7, 0.28], [2.39, 2.45, 6.24], [2.72, 1.12, 1.45], [3.12, 7.87, 4.43], [10.58, 10.89, 5.63], [7.71, 10.19, 9.83], [3.05, 6.05, 2.04], [5.55, 7.58, 2.85]], "Sn": [[1.18, 3.6, 7.33], [4.39, 2.05, 0.2], [8.59, 8.68, 8.88], [0.71, 9.5, 8.29], [4.1, 0.89, 3.19], [9.22, 0.86, 6.82], [5.15, 7.8, 8.67], [3.53, 0.07, 8.73]], "Zn": [[4.4, 2.9, 8.11], [3.6, 3.54, 5.27], [1.52, 5.61, 1.01], [6.82, 7.12, 1.39], [5.79, 10.87, 6.22], [1.41, 0.98, 5.38], [3.71, 8.31, 2.55], [9.66, 4.78, 1.52], [6.44, 2.55, 5.07], [2.64, 8.19, 10.75], [4.11, 5.66, 10.8], [5.59, 9.67, 0.52], [4.98, 7.12, 4.68], [1.94, 3.41, 10.11], [7.4, 2.3, 2.17]]}}, "density": {"method": "The volume that VASP's r²SCAN+rVV10 gave after the learned potential's quench.", "known_error": "It was 4% from the measured density (root mean square) in 45 oxide glasses and dense films.", "g_per_cm3": 6.65}, "thermal_conductivity": {"method": "Calculated by the harmonic theory of Allen and Feldman, in r²SCAN+rVV10 without spin, by our plane-wave PAW DFT code. That relaxed the cell's atoms again at its volume, to 0.003 eV/Å, and found its force constants by perturbation theory, at 500 eV and Γ. They were interpolated to 4×4×4 wavevectors, with the long-ranged forces of the Born charges. A mode's diffusivity sums its couplings to the others by the heat flux, and we gave that sum's delta function a Gaussian's standard deviation of 0.94 meV, which is four spacings of the lower half of the modes. The modes have Bose–Einstein statistics, and the structure is frozen at every temperature. Anharmonicity, the long free paths of sound waves, any electrons' heat and a film's interfaces are left out.", "known_error": "It usually reads low, and it failed its check on films. For about 55 bulk oxide glasses at room temperature, it gave a median 0.8 of the measured value, and 0.65 to 1.1 for eight in ten. About a quarter of those were measured as diffusivities, which we multiplied by our own heat capacities. For 19 oxide and nitride films the median was 0.8 too, but that range was 0.5 to 1.6, and it predicted the changes between one laboratory's films no better than assuming none. In–Zn and In–Ga–Zn oxides read 0.45 to 0.75, and no oxide of Hf or Zr could be checked. Other temperatures are nearly unchecked, and the cold values can be much lower still, as Si₃N₄'s was at 100 K.", "at_300_k_w_per_m_k": 0.807, "along_x_y_and_z_at_300_k_w_per_m_k": [0.805, 0.821, 0.795], "by_temperature_w_per_m_k": {"100 K": 0.458, "150 K": 0.6, "200 K": 0.697, "250 K": 0.762, "300 K": 0.807, "400 K": 0.86, "500 K": 0.888, "600 K": 0.904}}, "dielectric_response": {"method": "Perturbation theory in r²SCAN+rVV10 by our DFT code, on a shifted 2×2×2 mesh, with the ions' part from the harmonic modes at Γ. One soft mode can dominate that part in a cell.", "known_error": "These weren't themselves checked against measurements. In 356 oxide cells both constants were a median 2% above those of a method in VASP, whose static constant erred by about 25% against measured oxides. That one was 1.6 to 1.8 times too high for five of nine films with much La or Zr, and only 0.4 to 0.6 of the four highest measured constants, those of Nb₂O₅, SrTa₂O₆, LaLuO₃ and a bismuth borate.", "electronic_dielectric_constant": 4.52, "static_dielectric_constant": 16.3, "mean_born_charges_e": {"In": 3.28, "O": -2.14, "Sn": 3.96, "Zn": 2.2}}, "run_times": ["r²SCAN+rVV10 relaxation, perturbation theory with a field and Allen–Feldman sums in our DFT code (104 atoms): 678 s on 16 vCPUs (AMD EPYC)."]}